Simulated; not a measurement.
{"formula": "Zr2FeZn3", "space_group": "R-3m", "property": "electric field gradients and quadrupole couplings", "method": {"name": "r²SCAN", "program": "dft", "known_error": "In our tests on 74 crystals, none a known magnet or with a U, 83 quadrupole couplings lay typically 10% from the measured ones, but small ones can be far off, and in four salts with nearly degenerate d orbitals Fe's Mössbauer splittings were mostly 1.6 to 3 times too large."}, "notes": ["The gradients are for atoms at rest. Vzz is the tensor's principal value of largest size. A coupling is the size of eQVzz/h, for the isotope's tabulated quadrupole moment Q (Stone, IAEA, INDC(NDS)-0833, 2021).", "The gradients are those of the magnetic state, whose order, uneven filling of the orbitals or slight distortion can give a site a gradient or an asymmetry that the structure's symmetry forbids. Where it makes a site's atoms differ, the largest is given. An NQR line leaves out the hyperfine field of that order, which would split it.", "The remaining notes are on the crystal's structure and ground state.", "r²SCAN puts the magnetic metals Cr, Fe and Co too low in energy beside many of their compounds, so one that has been made can seem unstable, most of all where that element is among its competing phases.", "r²SCAN can give a metal moments that are too large, or that the real one lacks, and can choose the wrong order."], "caution": "Some of these results are doubtful; see the notes after them.", "values": {"sites": {"Zr": {"Vzz_1e21_V_per_m2": 2.69, "asymmetry": 0.0, "isotope": "91Zr", "quadrupole_coupling_size_MHz": 11.4, "highest_NQR_line_MHz": 3.43}, "Fe": {"Vzz_1e21_V_per_m2": -0.47, "asymmetry": 0.0}, "Zn": {"Vzz_1e21_V_per_m2": -3.14, "asymmetry": 0.97, "isotope": "67Zn", "quadrupole_coupling_size_MHz": 9.25, "highest_NQR_line_MHz": 2.46}}}, "structure": {"cell": {"a": 5.143, "c": 12.798}, "sites": [["Zr", "6c", 0, 0, 0.3744], ["Fe", "3a", 0, 0, 0], ["Zn", "9d", 0.5, 0, 0.5]], "relaxed_in": "r²SCAN", "starting_structure": "a calculated one from the Alexandria database"}, "ground_state": {"method": "r²SCAN", "program": "dft", "energy_above_hull_meV_per_atom": 73, "magnetic_order": "ferrimagnetic"}, "notes_on_the_results": {"notes": ["At Zr and Fe, a coarser mesh of k-points may change the gradient by up to a quarter, or by 0.04 × 10²¹ V/m² where it is small.", "Where the asymmetry is near 1, Vzz's sign and axis say little."]}, "run_times": {"this_property": ["r²SCAN single point with electric field gradients, 2 runs (6 atoms, spin-polarised): 33 s (2,000 k-points) and 47 s (16×16×16 k-mesh) on 16 vCPUs (AMD EPYC)."]}}